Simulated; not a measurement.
{"formula": "CaLaSe2", "space_group": "I4_1/amd", "property": "plasma frequency and Fermi velocity", "method": {"name": "r²SCAN+rVV10", "program": "The DFT code and BoltzTraP2 26.3.1", "known_error": "In our tests on 28 metals, its plasma frequencies missed the measured ones by 13% in the median and were mostly too high, most of all in the magnets Fe and FeSn, at 1.7 and 2.6 times the measured."}, "notes": ["BoltzTraP2 interpolated the bands from 100 irreducible k-points. The sums over the Fermi surface are at 300 K, without spin–orbit coupling. The plasma frequency is Drude's, unscreened. All electrons are taken to have one mean free path λ, which isn't calculated. Correlations that make electrons heavier are left out."], "values": {"plasma_frequency_eV": 3.66, "rms_fermi_velocity_1e5_m_per_s": 5.95, "resistivity_times_mean_free_path_1e-16_ohm_m2": 22.8, "lowest_plasma_frequency_eV": 3.06, "highest_plasma_frequency_eV": 3.93, "resistivity_times_mean_free_path_along_best_axis_1e-16_ohm_m2": 20.1, "resistivity_times_mean_free_path_along_worst_axis_1e-16_ohm_m2": 31.4}, "structure": {"origin_choice": 2, "cell": {"a": 6.007, "c": 11.979}, "sites": [["Ca", "4a", 0, 0.75, 0.125], ["La", "4b", 0, 0.25, 0.375], ["Se", "8e", 0, 0.25, 0.1191]], "relaxed_in": "r²SCAN+rVV10", "starting_structure": "a calculated one from the Alexandria database"}, "ground_state": {"method": "r²SCAN+rVV10", "program": "dft", "energy_above_hull_meV_per_atom": 53, "magnetic_order": "none"}, "notes_on_the_results": {"notes": ["The plasma frequency is 3.93 eV in the ab plane and 3.06 along c, with a root mean square of 3.66. On their own k-mesh, these sums have 0.39 states per eV and atom at the Fermi level.", "The resistivity times λ is 20.1 × 10⁻¹⁶ Ω m² in the ab plane and 31.4 along c, with a harmonic mean of 22.8."]}, "run_times": {"this_property": ["r²SCAN+rVV10 single point with band energies (8 atoms, 200 k-points, bands at 46 k-points): 28 s on 4 vCPUs (Intel Xeon).", "r²SCAN+rVV10 single point with band energies, 2 runs (8 atoms, 200 k-points): 7 s (bands at 100 k-points) and 18 s (bands at 320 k-points) on 16 vCPUs (AMD EPYC).", "BoltzTraP2, band interpolation and Boltzmann transport, 2 runs (8 atoms, 4 bands): 5 s (46 irreducible k-points) and 6 s (100 irreducible k-points) on 4 vCPUs (AMD EPYC).", "Together these used 9.3 vCPU-minutes."]}}